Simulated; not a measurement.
{"formula": "Sc2MgPt4Ga", "space_group": "P4/mmm", "property": "optical response and colour of a metal", "method": {"name": "r²SCAN", "program": "dft", "known_error": "In our tests on 21 metals, its reflectance near 633 nm missed the measured one by 4 percentage points in the median, but by 19 to 28 in copper, TiN and AuAl₂, and in an earlier test by 38 in VN."}, "notes": ["The spectrum is that of independent particles, without local fields or spin–orbit coupling. The free electrons' damping isn't calculated, but taken as 0.1 eV. The transitions between bands are smeared by 0.1 eV, and their lifetimes, which would smooth peaks and dips, are left out.", "A reflectance is a flat surface's at normal incidence, and the colour is that of its mirror reflection in daylight. They and ε are means over polarisations. The film is free-standing and has that mean ε, and the sunlight is AM1.5G. The sphere is far smaller than the wavelength, and a value for a range is a mean over photon energy. The dip is the lowest clear local minimum from 390 to 750 nm, and its place is only rough.", "The lowest plasmon is taken as the first energy at which ε₁ rises through zero with an ε₂ under 2, or under 5 if that zero is sharp. The strongest peak of energy loss can lie far higher. Over 8 eV ε₁ often grazes zero, so the plasmon can be many eV wide, and another zero could have counted. Its energy hasn't been tested against measurement."], "caution": "The crystal's structure or ground state is in some doubt; see the notes after the results.", "structure": {"cell": {"a": 4.71, "c": 5.879}, "sites": [["Sc", "1a", 0, 0, 0], ["Sc", "1d", 0.5, 0.5, 0.5], ["Mg", "1b", 0, 0, 0.5], ["Pt", "4i", 0, 0.5, 0.2472], ["Ga", "1c", 0.5, 0.5, 0]], "relaxed_in": "r²SCAN", "starting_structure": "a calculated one from the Open Quantum Materials Database"}, "values": {"unscreened_plasma_energy_of_free_electrons_eV": 6.07, "least_unscreened_plasma_energy_over_polarisations_eV": 2.28, "polarisation_of_plasmon_and_onset": "across c", "lowest_plasmon_eV": 12.38, "interband_onset_eV": null, "reflectance_percent": {"450 nm": 39, "550 nm": 59, "633 nm": 68, "650 nm": 69}, "permittivity_at_633_nm": {"ε1": -7.7, "ε2": 13}, "dip_in_reflectance": {"wavelength_nm": 400, "reflectance_percent": 36}, "interband_ε2": {"0.5 eV": 52, "0.75 eV": 46, "1 eV": 24, "1.25 eV": 25, "1.5 eV": 19, "2 eV": 12, "3 eV": 8.6, "5 eV": 9.7}, "plasmonic_quality_−ε1/ε2_at_633_nm": 0.6, "colour_CIELAB": {"L*": 81, "a*": 0, "b*": 20, "C*": 20}, "sunlight_absorbed_by_an_opaque_piece_percent": 33, "daylight_through_a_10_nm_film_percent": 36, "width_of_hyperbolic_range_eV": 0.0, "absorption_of_a_small_sphere_in_water_um2_per_um3": {"400 to 700 nm": 26, "700 to 1350 nm": 3.0}, "mean_interband_ε2_from_800_to_2500_nm": 32}, "ground_state": {"method": "r²SCAN", "program": "dft", "energy_above_hull_meV_per_atom": 44, "magnetic_order": "none"}, "notes_on_the_results": {"notes": ["The free electrons' plasma energy is 6.07 eV (7.3 across c and 2.3 along c). The plasmon is given for light polarised across c, where the crystal conducts best. That polarisation's ε₁ first rises through zero at 2.77 eV, but with an ε₂ of 5.7 that is too damped to count as a plasmon. The lowest zero that is sharp, or has little loss, is the plasmon at 12.38 eV.", "Up to 8 eV, the mean ε₂ of the transitions between bands has a local peak of 11 at 4.0 eV. For light polarised across c, the ε₂ of the transitions between bands is already over 1 at 0.3 eV, the lowest energy that is looked at, so no onset is given. A clear window, in which it stays under 1 just above the plasmon, is looked for only where the plasmon lies under 5 eV.", "At 633 nm, by axis, ε is −11 + 7.5i across c and −1.7 + 24i along c. Depending on the polarisation, it reflects 73% across c and 58% along c, a contrast of 15 points.", "Between 0.5 and 5 eV, a small sphere of it in water absorbs with its most prominent peak at 2.56 eV, where its cross-section for each volume is 38 μm² per μm³ and ε is −2.5 + 5.5i for the polarisation that absorbs most. By 5 eV that cross-section has risen further, to 45. The sphere's plasmon needs ε₁ near −3.5 and a small ε₂.", "From 0.38 eV to 1.59 eV, ε₁ is negative for one polarisation and positive for another, and that is the widest of several such stretches. But to count as hyperbolic it has to be larger in size than ε₂ in both, and no such range is 0.05 eV wide. Within that stretch it comes nearest at 1.12 eV, where ε is −45 + 23i across c and 25 + 31i along c.", "The remaining notes are on the crystal's structure and ground state.", "Started from a learned potential's guess instead, DFT relaxes the crystal into another form, with space group P4/mmm and 16.10 Å³ per atom, which is 6 meV per atom lower, and which the energy above the hull doesn't count."]}, "run_times": {"this_property": ["r²SCAN single point with independent-particle optics (8 atoms, 490 k-points, 245-point k-mesh for the optics, 131 bands, k·p interpolation between the k-points): 1.7 min on 4 vCPUs (Intel Xeon)."]}}